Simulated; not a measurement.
{"formula": "Sr2CuWO6", "space_group": "I4/m", "property": "lattice thermal conductivity", "of": {"temperature_K": 300}, "method": {"name": "the phonons' Boltzmann equation with three-phonon, four-phonon and isotope scattering but none by spins, and wave-like tunnelling between branches, on forces from r²SCAN", "program": "The DFT code, phono3py 4.13 and FourPhonon 1.3, with our own scripts for the force constants", "known_error": "In our test of r²SCAN near 300 K on 7 crystals with such strongly damped phonons, it was typically a factor of 1.4 from the measured value, and mostly too low. None of those was a metal or a magnet, or held hydrogen."}, "notes": ["The conductivity is a mean over directions, for the perfect lattice as it is at 0 K, whether or not that survives to this temperature.", "The force constants were fitted to the forces in 64 randomly displaced supercells, with Born charges found by perturbation theory with PBEsol+U, on the crystal as relaxed in that, with a U of 7 eV on Cu and 6.2 eV on W.", "The strongest bonds set the cubic forces' share, which says little of a loosely held atom.", "The carriers' medians are weighted by the heat that each mode carries, and that of the free path needn't be the product of the other two. These medians follow whichever modes still carry the heat, so more scattering can raise them.", "Branches are counted from the lowest at each wavevector.", "The phonons' mesh has 810 wavevectors, and a listed mode's share of the heat is that of all its equivalent wavevectors together. The modes nearest Γ also stand for the longer waves that the mesh misses, so their shares, and those of the lowest frequencies, depend on the mesh.", "Tunnelling between branches is in the conductivity, and is left out of the shares of the heat and of the medians.", "The grains' walls are taken to scatter every phonon. The values by axis within one grain have the bulk crystal's tunnelling.", "An element's sites are numbered in the order in which the structure lists them.", "The heat capacity and the diffusivity too are the vibrations' alone.", "Wavevectors q are in the reciprocal axes of the conventional cell.", "The values leave out spin–orbit coupling.", "The remaining notes are on the crystal's structure and ground state.", "r²SCAN can choose the wrong magnetic order, or give one to a crystal that really has none."], "caution": "Some of these results are doubtful; see the notes after them.", "structure": {"cell": {"a": 5.391, "c": 8.543}, "sites": [["Sr", "4d", 0, 0.5, 0.25], ["Cu", "2a", 0, 0, 0], ["W", "2b", 0, 0, 0.5], ["O", "4e", 0, 0, 0.2753], ["O", "8h", 0.2062, 0.3, 0]], "relaxed_in": "r²SCAN", "starting_structure": "a measured one from the Crystallography Open Database"}, "values": {"conductivity_W_per_m_K": 2.6, "conductivity_by_axis_W_per_m_K": {"a": 2.7, "b": 2.7, "c": 2.3}, "isotopically_pure_conductivity_W_per_m_K": 2.6, "conductivity_in_100_nm_grains_W_per_m_K": 2.2, "conductivity_by_axis_within_one_100_nm_grain_W_per_m_K": {"a": 2.3, "b": 2.3, "c": 2.0}, "frequency_below_which_heat_is_carried_in_100_nm_grains_cm-1": {"50%": 77, "90%": 348}, "percent_of_heat_by_the_lowest_three_branches_in_100_nm_grains": 60, "lattice_thermal_diffusivity_mm2_per_s": 0.97, "isochoric_heat_capacity_MJ_per_m3_K": 2.69, "heat_carriers": {"median_free_path_nm": 9.8, "median_speed_km_per_s": 2.4, "median_lifetime_ps": 3.7, "percent_of_heat_capacity_that_carries_half_the_heat": 1.3}, "frequency_below_which_heat_is_carried_cm-1": {"50%": 66, "90%": 332}, "percent_of_heat_by_frequency_cm-1": {"0 to 50": 33, "50 to 100": 35, "100 to 150": 11, "150 to 200": 5, "200 to 250": 2, "250 to 300": 2, "300 to 350": 4, "350 to 400": 3, "400 to 450": 2, "over 450": 4}, "percent_of_heat_by_branch": {"1": 17, "2": 28, "3": 21, "4": 3, "5": 2, "6": 2, "7 to 30": 26}, "modes_that_carry_the_most_heat": [{"branch": 2, "at": "q = (1/9, 0, 0)", "equivalent_wavevectors": 4, "frequency_cm-1": 23, "speed_km_per_s": 3.3, "lifetime_ps": 36, "percent_of_heat": 5.1}, {"branch": 3, "at": "q = (1/9, 0, 0)", "equivalent_wavevectors": 4, "frequency_cm-1": 42, "speed_km_per_s": 6.0, "lifetime_ps": 10, "percent_of_heat": 4.9}, {"branch": 3, "at": "q = (0, 0, 1/5)", "equivalent_wavevectors": 2, "frequency_cm-1": 38, "speed_km_per_s": 4.7, "lifetime_ps": 17, "percent_of_heat": 3.0}, {"branch": 3, "at": "q = (1/9, 1/9, 0)", "equivalent_wavevectors": 4, "frequency_cm-1": 57, "speed_km_per_s": 5.7, "lifetime_ps": 7.6, "percent_of_heat": 2.9}, {"branch": 3, "at": "q = (1/9, 0, 1/5)", "equivalent_wavevectors": 8, "frequency_cm-1": 55, "speed_km_per_s": 5.2, "lifetime_ps": 4.2, "percent_of_heat": 2.8}, {"branch": 2, "at": "q = (1/9, 0, 1/5)", "equivalent_wavevectors": 8, "frequency_cm-1": 31, "speed_km_per_s": 2.9, "lifetime_ps": 12, "percent_of_heat": 2.5}, {"branch": 1, "at": "q = (1/9, 0, 1/5)", "equivalent_wavevectors": 8, "frequency_cm-1": 27, "speed_km_per_s": 2.4, "lifetime_ps": 15, "percent_of_heat": 2.1}, {"branch": 1, "at": "q = (1/9, 0, 0)", "equivalent_wavevectors": 4, "frequency_cm-1": 18, "speed_km_per_s": 2.7, "lifetime_ps": 16, "percent_of_heat": 1.6}], "heat_capacity_weighted_anharmonic_linewidth_percent_of_frequency": 4.2, "cubic_forces_at_classical_thermal_displacements_percent_of_harmonic": 17, "four_phonon_percent_of_heat_carrying_phonons_scattering": 13, "tunnelling_percent_of_conductivity": 16}, "ground_state": {"method": "r²SCAN", "program": "dft", "energy_above_hull_meV_per_atom": 24, "magnetic_order": "antiferromagnetic"}, "notes_on_the_results": {"notes": ["The forces are those of the antiferromagnetic state that was calculated, at 0 K. Its spins then have less symmetry than the crystal, so the fit averages the force constants over their domains, and misses the harmonic forces by 0.8%. Heat that the spins carry is left out, and so is their scattering of phonons. That scattering would lower the lattice's part, above all where the spins are disordered. In our test at 300 K, MnF₂, MnO and MnTe, and NiO and Fe₂O₃ with a U, came out at 0.7 to 1.4 times their measured conductivities, but Cr₂O₃ at 3.4 times.", "The conductivity would be 13% higher without four-phonon scattering, and 1% lower in the relaxation-time approximation.", "Our own correction for the longest sound waves, which phono3py's mesh samples poorly, gives 11% of the conductivity.", "Tunnelling isn't calculated again for the mean values without four-phonon scattering, with one isotope of each element and in grains, but is held at 0.43 W/(m K).", "By the fitted force constants, the lowest optical mode at Γ is 80 cm⁻¹, with 100% of its kinetic energy on O (51% on O2 and 49% on O1); and the lowest mode of the waves that double the cell, at q = (1/2, 0, 1/2), is 66 cm⁻¹, with 49% of its kinetic energy on Sr, 35% on W and 16% on O (11% on O2).", "At 300 K its phonons are strongly damped. Heat then also shifts their frequencies, which is left out, and can change the value by a third or more.", "A separate calculation of its harmonic spectrum, by frozen waves, found no imaginary mode at its own wavevectors.", "The remaining notes are on the crystal's structure and ground state.", "Learned potentials relaxed some other structures of this formula and put them higher, and DFT didn't calculate them, so one may still be lower.", "Without a U, the gap in r²SCAN of a compound with moments on an open d shell can be several times too narrow."]}, "run_times": {"this_property": ["Drawing of randomly displaced supercells: 2 s on 4 vCPUs (Intel Xeon).", "r²SCAN single point, 68 runs (spin-polarised): from 20 s (60 atoms, 2×2×2 k-mesh) to 1.8 min (100 atoms, 12 k-points) on 16 vCPUs (AMD EPYC), summing to 54 min.", "PBEsol+U single point, 4 runs (20 atoms, spin-polarised): from 8 s (24 k-points, light settings) to 29 s (48 k-points) on 4 vCPUs, summing to 67 s.", "PBEsol+U single point (20 atoms, 168 k-points, spin-polarised): 28 s on 16 vCPUs (AMD EPYC).", "PBEsol+U search for the lowest filling of the orbitals, 2 runs (20 atoms, 12 k-points, spin-polarised, light settings): 4 to 17 s each on 4 vCPUs.", "PBEsol+U relaxation (20 atoms, 48 k-points, spin-polarised, 6 steps): 17 s on 16 vCPUs (AMD EPYC).", "PBEsol+U single point with band energies, 2 runs (20 atoms, 168 k-points, spin-polarised): 34 s (bands at 111 k-points) and 40 s (bands at 170 k-points) on 16 vCPUs (AMD EPYC).", "PBEsol+U DFPT permittivity and Born charges with their ground state (20 atoms, 75 k-points, 144-point k-mesh for the field's response in a reduced basis, spin-polarised): 4.4 min on 16 vCPUs (AMD EPYC).", "phono3py and FourPhonon, phonon Boltzmann transport with three-phonon scattering and randomly sampled four-phonon processes, after a fit of force constants to given forces (10 atoms, 810 three-phonon q-points): 2.1 min on 16 vCPUs (Intel Xeon).", "Together these used 17 vCPU-hours."]}}